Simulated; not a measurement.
{"formula": "YScAu4Al2", "space_group": "R-3m", "property": "plasma frequency and Fermi velocity", "method": {"name": "r²SCAN", "program": "The DFT code and BoltzTraP2 26.3.1", "known_error": "In our tests on 28 metals, its plasma frequencies missed the measured ones by 13% in the median and were mostly too high, most of all in the magnets Fe and FeSn, at 1.7 and 2.6 times the measured."}, "notes": ["BoltzTraP2 interpolated the bands from 396 irreducible k-points. The sums over the Fermi surface are at 300 K, without spin–orbit coupling. The plasma frequency is Drude's, unscreened. All electrons are taken to have one mean free path λ, which isn't calculated. Correlations that make electrons heavier are left out."], "values": {"plasma_frequency_eV": 5.69, "rms_fermi_velocity_1e5_m_per_s": 7.98, "resistivity_times_mean_free_path_1e-16_ohm_m2": 12.5, "lowest_plasma_frequency_eV": 5.13, "highest_plasma_frequency_eV": 5.95, "resistivity_times_mean_free_path_along_best_axis_1e-16_ohm_m2": 11.6, "resistivity_times_mean_free_path_along_worst_axis_1e-16_ohm_m2": 15.0}, "structure": {"cell": {"a": 4.565, "c": 24.975}, "sites": [["Y", "3a", 0, 0, 0], ["Sc", "3b", 0, 0, 0.5], ["Au", "6c", 0, 0, 0.1233], ["Au", "6c", 0, 0, 0.3901], ["Al", "6c", 0, 0, 0.2434]], "relaxed_in": "r²SCAN", "starting_structure": "a calculated one from the Alexandria database"}, "ground_state": {"method": "r²SCAN", "program": "dft", "energy_above_hull_meV_per_atom": 71, "magnetic_order": "none"}, "notes_on_the_results": {"notes": ["The plasma frequency is 5.95 eV in the ab plane and 5.13 along c, with a root mean square of 5.69. On their own k-mesh, these sums have 0.37 states per eV and atom at the Fermi level.", "The resistivity times λ is 11.6 × 10⁻¹⁶ Ω m² in the ab plane and 15.0 along c, with a harmonic mean of 12.5."]}, "run_times": {"this_property": ["r²SCAN single point with band energies (8 atoms, 338 k-points, bands at 58 k-points): 15 s on 4 vCPUs (Intel Xeon).", "r²SCAN single point with band energies, 4 runs (8 atoms, 338 k-points): from 8 s (bands at 169 k-points) to 17 s (bands at 320 k-points) on 16 vCPUs (Intel Xeon), summing to 52 s.", "BoltzTraP2, band interpolation and Boltzmann transport, 3 runs (8 atoms, 6 bands): from 9 s (58 irreducible k-points) to 12 s (396 irreducible k-points) on 4 vCPUs (AMD EPYC), summing to 32 s.", "Together these used 17 vCPU-minutes."]}}